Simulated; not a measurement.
{"formula": "AgGaS2", "space_group": "I-42d", "property": "effective masses", "method": {"name": "r²SCAN without spin–orbit coupling or phonons, as the bare bands' conductivity masses, averaged over each edge's carriers at 300 K", "program": "The DFT code and BoltzTraP2 26.3.1", "known_error": "In our tests against HSE06 with spin–orbit coupling, r²SCAN's mean masses were 8% off for the electrons of 12 semiconductors and 13% off for the holes of nine, which were mostly too light."}, "notes": ["A carrier's mass is the harmonic mean over directions.", "The distance to the next band is the least at one k-point, among the states within 0.1 eV of the edge.", "The remaining notes are on the crystal's structure and ground state.", "r²SCAN puts Cu's and Ag's filled d levels too high, so such a compound's gap is typically 0.6 to 1.1 eV too narrow, and can close."], "values": {"electron_mass_mₑ": 0.19, "electron_masses_by_direction_mₑ": {"in the ab plane": 0.2, "along c": 0.18}, "electron_density_of_states_mass_mₑ": 0.18, "effective_density_of_conduction_states_at_300_K_per_cm3": 2e+18, "conduction_bottom_at": "Γ", "distance_to_the_next_conduction_band_eV": 1.5, "hole_mass_mₑ": 1.0, "hole_masses_by_direction_mₑ": {"in the ab plane": 1.3, "along c": 0.71}, "hole_density_of_states_mass_mₑ": 1.2, "effective_density_of_valence_states_at_300_K_per_cm3": 3.3e+19, "valence_top_at": "Γ", "distance_to_the_next_valence_band_eV": 0.22}, "structure": {"cell": {"a": 5.756, "c": 10.392}, "sites": [["Ag", "4a", 0, 0, 0], ["Ga", "4b", 0, 0, 0.5], ["S", "8d", 0.2893, 0.25, 0.125]], "relaxed_in": "r²SCAN", "starting_structure": "a calculated one from the Materials Project"}, "ground_state": {"method": "r²SCAN", "program": "dft", "energy_above_hull_meV_per_atom": 0, "magnetic_order": "none"}, "notes_on_the_results": {"notes": ["The remaining notes are on the crystal's structure and ground state.", "The crystal's relaxation began in space group Cc with 8 atoms in the primitive cell, and ended within 0.03 Å of the higher symmetry of space group I-42d."]}, "run_times": {"this_property": ["r²SCAN single point with band energies (8 atoms, 60 k-points, bands at 89 k-points): 14 s on 4 vCPUs (AMD EPYC).", "r²SCAN single point with band energies, 4 runs (8 atoms, 60 k-points): from 10 s (bands at 261 k-points) to 21 s (bands at 320 k-points) on 16 vCPUs, summing to 66 s.", "BoltzTraP2, band interpolation and Boltzmann transport (8 atoms, 4 bands, 613 irreducible k-points): 6 s on 4 vCPUs (AMD EPYC).", "Together these used 19 vCPU-minutes."]}}